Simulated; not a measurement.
{"formula": "Cu2HgSnS4", "space_group": "I-42m", "property": "Seebeck coefficient against doping and temperature", "of": {"carriers": "holes"}, "method": {"name": "Boltzmann equation at a constant relaxation time, on r²SCAN's bands with spin–orbit coupling", "program": "The DFT code and BoltzTraP2 26.3.1", "known_error": "In our tests on six undoped semimetals at 300 K, it had the wrong sign in four, and missed the measured coefficients by 9 to 177 μV/K. In our tests on 18 doped crystals with gaps under 1 eV in r²SCAN, it missed 76 measured coefficients by 24 μV/K in the median, and nine in ten by under 100."}, "notes": ["BoltzTraP2 interpolated the bands from 187 k-points that symmetry leaves distinct, and misses further points near the edges by about 4 meV.", "The undoped values hang on the gap, and the coefficient above all on the assumption that electrons and holes have the same relaxation time.", "Each mass is that of one parabolic band with as many holes and the same conductivity or Seebeck coefficient. Those are of the holes alone, and count the undoped crystal's own among them.", "The values without an axis are for grains of all orientations side by side.", "While one sign of carrier conducts, the coefficient depends on how the relaxation time changes with energy, and not on its length. The second set of values has scattering in proportion to the density of states, which in doped crystals missed measurements by more, nearly always falling short, and sometimes had the wrong sign.", "Doping only moves the Fermi level in the static crystal's bands, which is crude at 10²¹ per cm³. Phonon drag and polarons are left out, and whether the crystal can be so doped or so heated isn't calculated.", "The remaining notes are on the crystal's structure and ground state.", "r²SCAN puts Cu's and Ag's filled d levels too high, so such a compound's gap is typically 0.6 to 1.1 eV too narrow, and can close."], "caution": "Some of these results are doubtful; see the notes after them.", "structure": {"cell": {"a": 5.587, "c": 10.931}, "sites": [["Cu", "4d", 0, 0.5, 0.25], ["Hg", "2a", 0, 0, 0], ["Sn", "2b", 0, 0, 0.5], ["S", "8i", 0.2399, 0.2399, 0.3588]], "relaxed_in": "r²SCAN", "starting_structure": "a calculated one from the Materials Project"}, "values": {"net_doping_per_cm3": [1e+18, 1e+19, 1e+20, 1e+21], "seebeck_coefficient_microvolt_per_K": {"300 K": [-48, 148, 190, 69], "600 K": [-46, 13, 236, 126], "900 K": [-43, -19, 180, 165]}, "seebeck_coefficient_with_scattering_by_density_of_states_microvolt_per_K": {"300 K": [-64, -123, -126, 37], "600 K": [-38, -53, -129, 8], "900 K": [-32, -37, -82, -81]}, "seebeck_coefficient_by_axis_microvolt_per_K": {"a": {"300 K": [-36, 177, 191, 70], "600 K": [-37, 30, 247, 129], "900 K": [-34, -6, 200, 170]}, "c": {"300 K": [-64, 99, 187, 67], "600 K": [-59, -15, 215, 119], "900 K": [-59, -41, 141, 154]}}, "conductivity_over_relaxation_time_1e18_per_ohm_m_s": {"300 K": [0.53, 0.51, 2.8, 26], "600 K": [1.7, 1.5, 3.0, 25], "900 K": [3.5, 3.3, 3.8, 24]}, "conductivity_over_relaxation_time_by_axis_1e18_per_ohm_m_s": {"a": {"300 K": [0.45, 0.47, 2.9, 27], "600 K": [1.6, 1.4, 3.1, 27], "900 K": [3.2, 3.1, 3.8, 25]}, "c": {"300 K": [0.69, 0.57, 2.7, 24], "600 K": [2.1, 1.8, 2.9, 23], "900 K": [4.0, 3.7, 3.8, 21]}}, "undoped_seebeck_coefficient_microvolt_per_K": {"300 K": -67, "600 K": -51, "900 K": -46}, "undoped_seebeck_coefficient_with_scattering_by_density_of_states_microvolt_per_K": {"300 K": -54, "600 K": -36, "900 K": -31}, "undoped_seebeck_coefficient_by_axis_microvolt_per_K": {"a": {"300 K": -60, "600 K": -43, "900 K": -37}, "c": {"300 K": -75, "600 K": -63, "900 K": -61}}, "undoped_conductivity_over_relaxation_time_1e18_per_ohm_m_s": {"300 K": 0.58, "600 K": 1.8, "900 K": 3.5}, "undoped_conductivity_over_relaxation_time_by_axis_1e18_per_ohm_m_s": {"a": {"300 K": 0.49, "600 K": 1.6, "900 K": 3.2}, "c": {"300 K": 0.77, "600 K": 2.1, "900 K": 4.0}}, "undoped_carriers_of_each_sign_per_cm3": {"300 K": 1.6e+18, "600 K": 8e+18, "900 K": 2.1e+19}, "fermi_level_below_the_valence_band_top_eV": {"300 K": [-0.06, -0.02, 0.05, 0.19], "600 K": [-0.14, -0.11, -0.01, 0.17], "900 K": [-0.21, -0.19, -0.08, 0.14]}, "conductivity_mass_in_electron_masses": {"300 K": [0.92, 0.93, 1.0, 1.1], "600 K": [1.0, 1.0, 1.0, 1.1], "900 K": [1.1, 1.1, 1.1, 1.2]}, "seebeck_mass_in_electron_masses": {"300 K": [1.5, 1.6, 2.0, 2.4], "600 K": [2.1, 2.1, 2.2, 2.4], "900 K": [2.3, 2.3, 2.3, 2.4]}, "highest_power_factor_over_relaxation_time_1e10_W_per_m_K2_s": {"300 K": 14, "600 K": 40, "900 K": 64}, "doping_at_that_power_factor_per_cm3": {"300 K": 4e+20, "600 K": 1e+21, "900 K": 1e+21}, "seebeck_coefficient_at_that_power_factor_microvolt_per_K": {"300 K": 107, "600 K": 128, "900 K": 165}, "gap_of_these_bands_eV": 0.01}, "ground_state": {"method": "r²SCAN", "program": "dft", "energy_above_hull_meV_per_atom": 6, "magnetic_order": "none"}, "notes_on_the_results": {"notes": ["The undoped crystal's own electrons and holes change the coefficient by 10 μV/K or more up to 10¹⁹ per cm³ at 300 K, up to 10²⁰ at 600 K and up to 10²⁰ at 900 K, and the second set's often at heavier doping and lower temperature too. Those values, of which some even have their sign reversed, hang on the gap, and on giving electrons and holes the same relaxation time. r²SCAN usually makes a gap too narrow. HSE06 gives these bands a gap of 0.70 eV.", "The bands have next to no gap or overlap, against a gap or overlap of under 0.05 eV without spin–orbit coupling. A narrow gap or an overlap can change much with the method, and these results with it.", "Within 0.3 eV of their top, the valence bands have maxima at a point near k = (0.04, 0, 0.01) (one valley). Here k is in the reciprocal axes of the conventional cell. Valleys with a barrier of under 15 meV between them count as one.", "If the real crystal has a gap, even HSE06 may leave it too narrow or closed, since the structure was relaxed without one, which can move the bonds that set it.", "The highest power factor is sought among the dopings of 10¹⁷ to 10²¹ per cm³ that give the coefficient the carriers' own sign, and leave the Fermi level within 0.5 eV of the gap. At 900 K it is still rising at one of those limits."]}, "run_times": {"this_property": ["r²SCAN+SOC single point with band energies, 4 runs (8 atoms, 288 k-points): from 22 s (bands at 30 k-points) to 90 s (bands at 82 k-points) on 16 vCPUs (AMD EPYC), summing to 3.6 min.", "BoltzTraP2, band interpolation and Boltzmann transport (8 atoms, 10 bands, 187 irreducible k-points): 9 s on 4 vCPUs (AMD EPYC).", "BoltzTraP2, band interpolation and search for valleys (8 atoms, 10 bands, 187 irreducible k-points): 9 s on 4 vCPUs (AMD EPYC).", "Together these used 60 vCPU-minutes."]}}